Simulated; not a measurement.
{"formula": "CoIr5Ga4", "space_group": "P4/mmm", "property": "relaxed structure and formation energy", "method": {"name": "r²SCAN", "program": "our DFT code", "known_error": "On magnetic metals in our tests, it missed measured formation enthalpies by 0.08 eV per atom and volumes by 2% on average. Its competing phases and elements may have used any of our builds. Put on one zero, their energies agreed within 0.13 meV per atom in nine of ten, but about one magnetic run in fifty ended in another state."}, "notes": ["A learned potential took the relaxation's first steps, and DFT finished it. No distortion of lower symmetry was looked for, except any that an order of spins or orbitals brings, so the crystal may be unstable against one.", "The values with spin–orbit coupling rest on a further run, with no atom moved and the spins started along c. All the others leave it out. In our tests on six compounds, our DFT code and VASP differed by 0.01 eV per atom on average in the coupling's effect on the formation energy.", "The hull is built from a list of measured and predicted phases of these elements, in the same method. Most of those were relaxed by a learned potential and then loosely by DFT, which in a few left the potential's cell as it was.", "In our tests the cohesive energies of 22 transition metals missed by 0.4 eV per atom on average, and a compound carries its elements' errors in proportion.", "The states at the Fermi level are averaged over about 0.1 eV.", "A label such as Ir1 counts that element's sites, in the structure's order.", "The formation energy is relative to ferromagnetic fcc Co (lower in r²SCAN than its usual form), fcc Ir and α-Ga.", "Our list of phases has no other structure of this formula, so none was compared.", "r²SCAN puts the magnetic metals Cr, Fe and Co too low in energy beside many of their compounds, so one that has been made can seem unstable, most of all where that element is among its competing phases. In our tests, the formation energies of CoSb, Co₂P, Zr₂Co, HfCo₂, FeGe, FeSi and Cr₃Si lay about 0.1 to 0.2 eV per atom above measured ones, but those of Pt's alloys with Cr or Fe (CrPt₃, FePt, FePt₃ and Fe₃Pt) lay about as far below.", "r²SCAN can give a metal moments that are too large, or that the real one lacks, and can choose the wrong order."], "caution": "Some of these results are doubtful; see the notes after them.", "structure": {"cell": {"a": 3.018, "c": 15.014}, "sites": [["Co", "1a", 0, 0, 0], ["Ir", "1d", 0.5, 0.5, 0.5], ["Ir", "2h", 0.5, 0.5, 0.0996], ["Ir", "2h", 0.5, 0.5, 0.2997], ["Ga", "2g", 0, 0, 0.1943], ["Ga", "2g", 0, 0, 0.3984]], "relaxed_in": "r²SCAN", "before_relaxation": {"source": "a calculated one from the Alexandria database", "space_group": "P4/mmm", "cell": {"a": 3.031, "c": 15.295}, "sites": [["Co", "1a", 0, 0, 0], ["Ir", "1d", 0.5, 0.5, 0.5], ["Ir", "2h", 0.5, 0.5, 0.0995], ["Ir", "2h", 0.5, 0.5, 0.2995], ["Ga", "2g", 0, 0, 0.1948], ["Ga", "2g", 0, 0, 0.3986]]}}, "values": {"formation_energy_eV_per_atom": -0.327, "energy_above_hull_meV_per_atom": 26, "cohesive_energy_eV_per_atom": 5.5, "band_gap_eV": 0.0, "states_at_fermi_level_per_eV_per_atom": 0.28, "unenhanced_sommerfeld_coefficient_mJ_per_K2_per_mol_of_atoms": 0.67, "density_g_per_cm3": 15.78, "volume_Å3_per_atom": 13.67, "magnetic_order": "ferromagnetic", "kind_of_order_is_decided_in_this_method": false, "net_moment_μB_per_formula_unit": 2.73, "formation_energy_with_spin_orbit_eV_per_atom": -0.302, "band_gap_with_spin_orbit_eV": 0.0, "states_at_fermi_level_with_spin_orbit_per_eV_per_atom": 0.26, "dimensions_of_bonding": 3, "is_polar": false, "nearest_neighbours_Å": {"Ir–Ga": 2.56, "Co–Ir": 2.61}, "neighbours": {"Co": "8 Ir at 2.61 Å, 2 Ga at 2.92 Å and 4 Co at 3.02 Å", "Ir1": "8 Ga at 2.62 Å and 6 Ir (2 at 3.01 and 4 at 3.02 Å)", "Ir2": "4 Ga at 2.56 Å, 4 Co at 2.61 Å and 6 Ir (1 at 2.99, 1 at 3.00 and 4 at 3.02 Å)", "Ir3": "8 Ga (4 at 2.60 and 4 at 2.66 Å) and 6 Ir (1 at 3.00, 1 at 3.01 and 4 at 3.02 Å)", "Ga1": "8 Ir (4 at 2.56 and 4 at 2.66 Å), 1 Co at 2.92 Å and 5 Ga (4 at 3.02 and 1 at 3.06 Å)", "Ga2": "8 Ir (4 at 2.60 and 4 at 2.62 Å) and 6 Ga (4 at 3.02, 1 at 3.05 and 1 at 3.06 Å)"}, "lowest_mixture_of_other_formulas": [{"formula": "IrGa", "space_group": "C2/m", "share_of_atoms": 0.8, "formation_energy_eV_per_atom": -0.441, "structure_is_by_analogy": true}, {"formula": "Co", "share_of_atoms": 0.1}, {"formula": "Ir", "share_of_atoms": 0.1}], "energy_above_that_mixture_meV_per_atom": 26}, "notes_on_the_results": {"notes": ["The IrGa in the mixture lies 11 meV per atom below a measured form, which is in space group Pm-3m (COD 1523837).", "The magnetic order is undecided, since the states that were compared may fill their orbitals differently.", "Its electrons could fill whole bands, but these overlap the next by at least 1.74 eV."]}, "run_times": {"relaxation_and_ground_state": ["The learned potential PET-OMat, first guess at the structure, which DFT may not use (10 atoms): 9 s on 4 vCPUs (AMD EPYC).", "Our DFT code, r²SCAN single point, 6 runs (10 atoms): from 10 s (324 k-points, light settings) to 28 s (512 k-points, spin-polarised, light settings) on 4 vCPUs (AMD EPYC), summing to 1.9 min.", "Our DFT code, r²SCAN single point, 9 runs (spin-polarised): from 15 s (20 atoms, 200 k-points, light settings) to 81 s (40 atoms, 128 k-points, light settings) on 16 vCPUs (AMD EPYC), summing to 4.2 min.", "Our DFT code, r²SCAN relaxation, 2 runs (spin-polarised, 5 steps): 17 s (10 atoms, 288 k-points) and 32 s (20 atoms, 144 k-points) on 16 vCPUs (AMD EPYC).", "Our DFT code, r²SCAN single point (10 atoms, 392 k-points, spin-polarised, light settings): 2.2 min on 4 vCPUs (AMD EPYC).", "Our DFT code, r²SCAN single point, 2 runs (20 atoms, 324 k-points, spin-polarised): 4.2 to 4.8 min each on 16 vCPUs (AMD EPYC).", "Our DFT code, r²SCAN relaxation (20 atoms, 144 k-points, spin-polarised, 5 steps): 11 min on 16 vCPUs (AMD EPYC).", "Our DFT code, r²SCAN single point with band energies (10 atoms, 676 k-points, bands at 169 k-points, spin-polarised): 21 s on 16 vCPUs (AMD EPYC).", "Our DFT code, r²SCAN single point with density of states (10 atoms, 162 k-points, 1,296-point k-mesh for the density of states, spin-polarised): 17 s on 16 vCPUs (AMD EPYC).", "Our DFT code, r²SCAN+SOC single point with density of states (10 atoms, 162 k-points, 1,296-point k-mesh for the density of states): 45 s on 16 vCPUs (AMD EPYC).", "Together these used 7.2 vCPU-hours."]}}